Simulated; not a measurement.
{"formula": "Mg8PdCu2", "space_group": "C2/m", "property": "relaxed structure and formation energy", "method": {"name": "r²SCAN", "program": "dft", "known_error": "On alloys and other crystals with few anions or none in our tests, it missed measured formation enthalpies by 0.05 eV per atom and volumes by 1.5% on average. Its competing phases and elements may have used any of our builds. Put on one zero, their energies agreed within 0.13 meV per atom in nine of ten, but about one magnetic run in fifty ended in another state."}, "notes": ["A learned potential took the relaxation's first steps, and DFT finished it. No distortion of lower symmetry was looked for, except any that an order of spins or orbitals brings, so the crystal may be unstable against one.", "The hull is built from a list of measured and predicted phases of these elements, in the same method. Most of those were relaxed by a learned potential and then loosely by DFT, which in a few left the potential's cell as it was.", "In our tests the cohesive energies of 22 transition metals missed by 0.4 eV per atom on average, and a compound carries its elements' errors in proportion.", "The states at the Fermi level are averaged over about 0.1 eV.", "A label such as Mg1 counts that element's sites, in the structure's order.", "The formation energy is relative to hcp Mg, fcc Pd (ferromagnetic in r²SCAN, unlike the real metal; the moments lower that metal by about 10 meV per Pd atom) and fcc Cu.", "Our list of phases has no other structure of this formula, so none was compared."], "values": {"formation_energy_eV_per_atom": -0.153, "energy_above_hull_meV_per_atom": 56, "cohesive_energy_eV_per_atom": 2.48, "band_gap_eV": 0.0, "states_at_fermi_level_per_eV_per_atom": 0.33, "unenhanced_sommerfeld_coefficient_mJ_per_K2_per_mol_of_atoms": 0.78, "density_g_per_cm3": 3.48, "volume_Å3_per_atom": 18.54, "magnetic_order": "none", "dimensions_of_bonding": 3, "is_polar": false, "nearest_neighbours_Å": {"Mg–Cu": 2.65, "Mg–Pd": 2.71}, "neighbours": {"Mg1": "1 Pd at 2.72 Å, 2 Cu at 2.72 Å and 7 Mg (6 at 2.96 to 3.02 and 1 at 3.41 Å)", "Mg2": "3 Cu (1 at 2.65 and 2 at 2.88 Å), 1 Pd at 2.71 Å and 8 Mg at 2.96 to 3.21 Å [distorted cuboctahedron]", "Mg3": "3 Cu (1 at 2.67 and 2 at 2.93 Å) and 8 Mg at 2.97 to 3.20 Å", "Mg4": "1 Cu at 2.68 Å, 2 Pd at 2.79 Å and 8 Mg at 2.96 to 3.36 Å", "Pd": "8 Mg (2 at 2.71, 2 at 2.72 and 4 at 2.79 Å) [distorted cube]", "Cu": "9 Mg at 2.65 to 2.93 Å"}, "lowest_mixture_of_other_formulas": [{"formula": "Mg2Cu", "space_group": "Fddd", "share_of_atoms": 0.545, "formation_energy_eV_per_atom": -0.095, "structure_is_from": "the Materials Project"}, {"formula": "Mg26Pd7", "space_group": "Fm-3", "share_of_atoms": 0.429, "formation_energy_eV_per_atom": -0.366, "structure_is_by_analogy": true}, {"formula": "Mg", "share_of_atoms": 0.026}], "energy_above_that_mixture_meV_per_atom": 56}, "structure": {"cell": {"a": 15.043, "b": 4.517, "c": 6.494, "beta": 112.42}, "sites": [["Mg", "4i", 0.1027, 0, 0.4466], ["Mg", "4i", 0.1683, 0, 0.9385], ["Mg", "4i", 0.3138, 0, 0.7315], ["Mg", "4i", 0.4749, 0, 0.225], ["Pd", "2a", 0, 0, 0], ["Cu", "4i", 0.3174, 0, 0.3233]], "relaxed_in": "r²SCAN", "before_relaxation": {"source": "a calculated one from the Alexandria database", "space_group": "C2/m", "cell": {"a": 15.136, "b": 4.51, "c": 6.626, "beta": 112.88}, "sites": [["Mg", "4i", 0.1016, 0, 0.4468], ["Mg", "4i", 0.169, 0, 0.9369], ["Mg", "4i", 0.3149, 0, 0.732], ["Mg", "4i", 0.4743, 0, 0.2245], ["Pd", "2a", 0, 0, 0], ["Cu", "4i", 0.3169, 0, 0.3248]]}}, "notes_on_the_results": {"notes": ["No moments survive from a start with parallel spins."]}, "run_times": {"relaxation_and_ground_state": ["The learned potential PET-MAD, first guess at the structure, which DFT may not use (11 atoms): 13 s on 4 vCPUs (AMD EPYC).", "r²SCAN single point, 2 runs (11 atoms): 12 s (160 k-points, light settings) and 17 s (48 k-points, spin-polarised) on 4 vCPUs (AMD EPYC).", "r²SCAN single point, 2 runs (11 atoms): 8 s (160 k-points, spin-polarised, light settings) and 12 s (480 k-points) on 16 vCPUs (AMD EPYC).", "r²SCAN relaxation, 2 runs (11 atoms): 13 s (192 k-points, 4 steps) and 27 s (480 k-points, 5 steps) on 16 vCPUs (AMD EPYC).", "r²SCAN single point with band energies (11 atoms, 243 k-points, bands at 296 k-points): 13 s on 16 vCPUs (AMD EPYC).", "Together these used 22 vCPU-minutes."]}}